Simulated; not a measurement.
{"formula": "Ba4AuSn", "space_group": "C2/c", "property": "magnetic ground state among collinear orders", "method": {"name": "r²SCAN", "program": "dft", "known_error": "On metals with no moment on V to Ni or in an f shell in our tests, it told rightly whether a magnet has a net moment or is an antiferromagnet in 4 of 7, gave moments to 7 of 18 that have no magnetic order, and made weak magnets' moments several times too large. Its competing phases and elements may have used any of our builds. Put on one zero, their energies agreed within 0.13 meV per atom in nine of ten, but about one magnetic run in fifty ended in another state."}, "notes": ["The moments are spins alone, and a site's is that within a sphere whose radius is about 0.4 of its atom's shortest bond.", "The values with spin–orbit coupling rest on a further run, with no atom moved and the spins started along c. All the others leave it out.", "The polarisation is averaged over about 0.1 eV.", "r²SCAN can give a metal moments that are too large, or that the real one lacks, and can choose the wrong order."], "caution": "Some of these results are doubtful; see the notes after them.", "structure": {"cell": {"a": 10.817, "b": 15.715, "c": 7.913, "beta": 125.92}, "sites": [["Ba", "8f", 0.1218, 0.1824, 0.0911], ["Ba", "8f", 0.2094, 0.4454, 0.2808], ["Au", "4e", 0, -0.0008, 0.25], ["Sn", "4e", 0, 0.6324, 0.25]], "relaxed_in": "r²SCAN", "starting_structure": "a calculated one from the Alexandria database"}, "values": {"magnetic_order": "ferromagnetic", "kind_of_order_is_decided_in_this_method": true, "net_moment_μB_per_formula_unit": 0.26, "magnetisation_T": 0.011, "site_moments_μB": {"Au": 0.07}, "spin_polarisation_at_fermi_level_percent": 14, "with_spin_orbit": {"net_spin_moment_μB_per_formula_unit": 0.17}, "without_it_on_the_same_k_points": {"net_spin_moment_μB_per_formula_unit": 0.26}, "list_of_orders": [{"order": "parallel spins", "energy_meV_per_magnetic_atom": 0}, {"order": "parallel spins with another filling of the orbitals", "energy_meV_per_magnetic_atom": 29}, {"order": "no moments", "energy_meV_per_magnetic_atom": 75}]}, "ground_state": {"method": "r²SCAN", "program": "dft", "energy_above_hull_meV_per_atom": 76}, "notes_on_the_results": {"notes": ["By their coarse meshes of k-points, the list's energies can be several meV off.", "This is the lowest state found from seven collinear starts. The list's distances and energies, per Au, are from rougher runs with fewer k-points, on the structure relaxed from parallel spins. With the two compared states relaxed and with the full k-points, the best other state lies 61 meV per Au higher. Most of the moment lies outside the spheres of the atoms that count as magnetic, so these energies aren't couplings between those atoms' spins."]}}